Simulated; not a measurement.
{"formula": "Sr3Cu2RuO9", "space_group": "P-3m1", "property": "Bader charges", "method": {"name": "r²SCAN+U (U = 3 eV on Cu), with Bader's analysis of the density", "program": "our DFT code", "known_error": "In our tests on over 100 crystals, our DFT code's and VASP's mean charges of an element differed by 0.01 e in the median, and by about 0.3 e at most, in perchlorates, where our DFT code's match a calculation with all the electrons."}, "notes": ["A Bader charge is not an oxidation state: in a salt it's usually smaller, and in an alloy it also counts how the atoms share the space.", "Our own script averages the atoms' charges, and gives any maximum of the density on a bond between two like atoms of a non-metal or metalloid to those atoms.", "Electrons between the atoms, as in an electride, count as an atom's unless the density has a maximum there.", "The remaining notes are on the crystal's structure and ground state.", "r²SCAN+U can choose the wrong magnetic order, or give one to a crystal that really has none."], "caution": "The crystal's structure or ground state is in some doubt; see the notes after the results.", "values": {"mean_charges_e": {"Sr": 1.64, "Cu": 1.43, "Ru": 2.21, "O": -1.11}, "mean_basin_volumes_Å3": {"Sr": 15.4, "Cu": 7.3, "Ru": 9.0, "O": 11.8}}, "structure": {"cell": {"a": 5.475, "c": 6.767}, "sites": [["Sr", "1a", 0, 0, 0], ["Sr", "2d", "1/3", "2/3", 0.3201], ["Cu", "2d", "1/3", "2/3", 0.8413], ["Ru", "1b", 0, 0, 0.5], ["O", "3e", 0.5, 0, 0], ["O", "6i", 0.1644, 0.8356, 0.6617]], "relaxed_in": "r²SCAN+U (U = 3 eV on Cu)", "starting_structure": "a calculated one from the Alexandria database"}, "ground_state": {"method": "r²SCAN+U", "program": "our DFT code", "energy_above_hull_meV_per_atom": 63, "magnetic_order": "antiferromagnetic", "kind_of_order_is_decided_in_this_method": false}, "notes_on_the_results": {"notes": ["The remaining notes are on the crystal's structure and ground state.", "The magnetic order is undecided, since the lowest states are too close to rank with confidence.", "The crystal comes out as a metal with its U, which suits insulators: a U favours moments, and an order of charges or orbitals that would open a gap can be missed.", "The ground state leaves out spin–orbit coupling, which is strong on Ru, and can change or remove the moments, and with them the order and any gap."]}, "run_times": {"this_property": ["Our DFT code, r²SCAN+U single point with Bader charges (30 atoms, 243 k-points, spin-polarised): 35 s on 16 vCPUs (AMD EPYC)."]}}